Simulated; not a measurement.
{"formula": "In7GaO12", "space_group": "C2/c", "property": "core-level shift in X-ray photoemission", "of": {"line": "O 1s", "reference": "IrO₂, in space group 136"}, "method": {"name": "r²SCAN without spin–orbit coupling, with a core electron taken out of one atom in a supercell of 40 atoms, and the valence electrons relaxed (ΔSCF). Our own script subtracts the reference crystal's result", "program": "VASP 6.6.1, with our DFT code and pydefect 0.10.1 for a charged supercell's images", "known_error": "In our tests on 16 lines of oxides with a gap, 11 shifts were 0.4 to 1.5 eV above the measured ones, by 1.1 on average, and the others, which were Ti's and those of the narrow-gap Bi₂O₂Se, were up to 0.8 below them."}, "notes": ["The hole leaves the supercell charged. The screening part includes a correction of +0.61 eV for its periodic images, with the electrons' permittivity of 4.3 that our DFT code gives in r²SCAN.", "Counted from the valence band's top, as the known error's measurements of such crystals are too, a shift tells as much of that top as of the atom's charge. Counted from the Fermi level, as most spectra are, the line would lie higher by up to that top's real distance from the conduction band. The top is r²SCAN's, whose error differs between kinds of state, so a small shift between two crystals with unlike tops may be the functional's.", "The sites of O are numbered as the structure lists them, and a value without a site is the mean over its atoms.", "A positive shift is a higher binding energy than the reference's. The initial-state part is from the level's depth in the ground state, and the screening part is positive where the hole is screened less well than in the reference. Satellites, vibrations and surfaces are left out.", "The level's depth is from the crystal's own cell, and the screening part from two runs of the supercell with the same settings, with the hole and without. There the hole's atom is a species of its own, and the others may have softer PAW files.", "The reference was calculated at its measured structure.", "The remaining notes are on the crystal's structure and ground state.", "The gap of an oxide of Zn, Cd, In or tetravalent Sn in r²SCAN is often half the real one."], "structure": {"cell": {"a": 14.171, "b": 10.045, "c": 10.043, "beta": 134.84}, "sites": [["In", "4a", 0, 0, 0], ["In", "4e", 0, 0.2204, 0.25], ["In", "4e", 0, 0.7093, 0.25], ["In", "8f", 0.2148, 0.2512, 0.7178], ["In", "8f", 0.2446, 0.4973, 0.5299], ["Ga", "4b", 0, 0.5, 0], ["O", "8f", 0.0841, 0.3729, 0.4545], ["O", "8f", 0.098, 0.1341, 0.7419], ["O", "8f", 0.1269, 0.3665, 0.0392], ["O", "8f", 0.1336, 0.4155, 0.7617], ["O", "8f", 0.1346, 0.1396, 0.2293], ["O", "8f", 0.1398, 0.0983, 0.5065]], "relaxed_in": "r²SCAN", "starting_structure": "an ordered model of a disordered alloy, made by putting other elements into a structure from the Materials Project or the Crystallography Open Database and relaxing it with the learned potential PET-OMat"}, "values": {"binding_energy_from_the_valence_band_top_eV": 527.96, "binding_energy_shift_eV": -2.04, "initial_state_part_eV": -3.37, "screening_part_eV": 1.34, "binding_energy_from_the_valence_band_top_by_site_eV": {"O1": 527.94, "O2": 528.0, "O3": 527.88, "O4": 527.95, "O5": 528.04, "O6": 527.98}, "binding_energy_shift_by_site_eV": {"O1": -2.06, "O2": -2.0, "O3": -2.12, "O4": -2.05, "O5": -1.96, "O6": -2.02}, "initial_state_part_by_site_eV": {"O1": -3.42, "O2": -3.32, "O3": -3.46, "O4": -3.39, "O5": -3.3, "O6": -3.35}, "screening_part_by_site_eV": {"O1": 1.36, "O2": 1.32, "O3": 1.34, "O4": 1.34, "O5": 1.34, "O6": 1.33}, "counted_from": "the valence band's top", "reference_counted_from": "the Fermi level"}, "ground_state": {"method": "r²SCAN", "program": "our DFT code", "energy_above_hull_meV_per_atom": 19, "magnetic_order": "none"}, "run_times": {"this_property": ["Our DFT code, r²SCAN DFPT permittivity and Born charges with their ground state (40 atoms, 32 k-points, further k-points of its own for the field's response): 3.4 min on 16 vCPUs (AMD EPYC).", "pydefect, image-charge correction: 2 s on 4 vCPUs (Intel Xeon).", "Its runs, timed or not, include those on its reference."]}}